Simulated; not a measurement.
{"material": "Au(111) on BaO-ended BaSnO₃(001) (cubic perovskite structure)", "family": "metal films on oxides and halides", "design": {"metal": "Au(111)", "substrate": "BaSnO3(001):BaO"}, "interface": "Au(111) on BaO-ended BaSnO₃(001) (cubic perovskite structure)", "metal_structure": "fcc", "model": "A clean film on a clean face, at 0 K. It is strained to a common cell with at least six of its atoms to a layer, and never to a smaller one or a multiple of that, even where the two lattices match, so it usually meets the face at many different sites. The work of adhesion is the work to part them, or twice the metal's surface energy if that is less. The contact angle follows from it by the Young–Dupré equation.", "method": "r²SCAN+rVV10 with PAW at 450 eV, in the DFT code. The learned potential PET-MAD searched for the face's reconstruction and the film's placing, and DFT relaxed the lowest that it found, with the ceramic's lower half held and the film's outer layers rigid. There is no dipole correction. Each material's crystal and surface energy, and an insulator's band edges, were calculated once beforehand, and aren't among this design's timed runs.", "check_against_measurements": {"summary": "The work of adhesion was compared with published wetting, mostly read at second hand (Harding 1970, Ogino 1973, Li 1992, Gladkikh 2015, and others). Nearly all is of liquid drops, whose works were divided by 0.78, the median ratio of the liquids' measured tensions to the calculated surface energies. On 46 pairs, changes were 0.73 J/m² off, against 0.84 for predicting none, but changes of substrate alone were no better than predicting none, and Fe, Co and Ni on silica came out about 1 J/m² too low. So the least change is supported only for a change of metal. A single contact angle, fitted to all pairs, does better, at 0.60. Pairs that reacted in the laboratory were left out, though some are allowed here, such as Ti on MgO. The angle was not scored, and the height and the barrier are unchecked. Three pairs that were found later, on Y₂O₃ and BaTiO₃, were missed by 0.4 to 0.6 J/m², and leave those figures nearly as they are. Only 16 of the listed crystals were compared, so the rest are unchecked, as are films of Sb, Bi and compounds.", "properties": {"work of adhesion": {"bar": "missed, with an error in a change of 0.73 J/m² where at most 0.45 was allowed, and 73% of signs right where 80% were needed", "least_change_taken_as_resolved": "0.8 J/m²"}}, "failed": {"a work of adhesion's change between two substrates": "an error in a change of 0.68 J/m², against a bar of 0.45 and 0.60 for predicting no change"}}, "work_of_adhesion_J_per_m2": 0.66, "work_to_part_J_per_m2": 0.66, "work_to_part_before_sides_relax_J_per_m2": 0.7, "work_to_part_by_PET_MAD_J_per_m2": 0.27, "given_back_as_sides_relax_J_per_m2": {"film": 0.04, "ceramic": 0.0}, "contact_angle_degrees": 117, "metal_surface_energy_J_per_m2": 1.22, "ceramic_surface_energy_mean_of_both_faces_J_per_m2": 1.4, "first_layer_above_highest_ceramic_atom_angstrom": 2.91, "first_layer_to_nearest_ceramic_atom": {"Au–Ba": {"least_angstrom": 3.23, "mean_angstrom": 3.5, "film_atoms": 16, "film_atoms_near_the_least": 9, "near_means_within_angstrom": 0.35}, "Au–O": {"least_angstrom": 2.67, "mean_angstrom": 3.37, "film_atoms": 16, "film_atoms_near_the_least": 4, "near_means_within_angstrom": 0.35}, "Au–Sn": {"least_angstrom": 4.74, "mean_angstrom": 5.26, "film_atoms": 16, "film_atoms_near_the_least": 5, "near_means_within_angstrom": 0.35}}, "in_the_top_angstrom_of_a_cell_of_the_bare_face": "1 O and 1 Ba", "area_angstrom2": 118.7, "film_principal_strains": [0.0148, 0.0044], "angle_as_laid_between_film_shortest_in_plane_bond_and_face_shortest_repeat_degrees": 15.3, "k_mesh": [5, 2, 1], "electron_barrier_with_HSE06_edges_eV": 1.06, "ceramic_HSE06_gap_on_its_mesh_eV": 2.64, "barrier_range_over_the_middle_atoms_eV": 0.34, "barrier_definition": "The bulk's HSE06 conduction edge, lined up on the electrostatic potential at the slab's middle atoms, less the slab's r²SCAN+rVV10 Fermi level. The range is the span of those atoms' line-ups. That span is between single sites of a thin, relaxed slab, and isn't the mean's error. In 173 test designs the innermost atoms alone moved the mean by at most about 0.25 eV.", "bulk_HSE06_and_r2SCAN_edges_seconds_on_16_CPUs": 5, "structure_relaxed_by_PET_MAD": {"cell_angstrom": [[4.118, 4.118, 0.0], [-12.355, 16.473, 0.0], [0.0, 0.0, 27.456]], "elements": ["Ba", "Ba", "Ba", "Ba", "Ba", "Ba", "Ba", "O", "O", "O", "O", "O", "O", "O", "Sn", "Sn", "Sn", "Sn", "Sn", "Sn", "Sn", "O", "O", "O", "O", "O", "O", "O", "O", "O", "O", "O", "O", "O", "O", "Ba", "Ba", "Ba", "Ba", "Ba", "Ba", "Ba", "O", "O", "O", "O", "O", "O", "O", "Sn", "Sn", "Sn", "Sn", "Sn", "Sn", "Sn", "O", "O", "O", "O", "O", "O", "O", "O", "O", "O", "O", "O", "O", "O", "Au", "Au", "Au", "Au", "Au", "Au", "Au", "Au", "Au", "Au", "Au", "Au", "Au", "Au", "Au", "Au", "Au", "Au", "Au", "Au", "Au", "Au", "Au", "Au", "Au", "Au", "Au", "Au", "Au", "Au", "Au", "Au", "Au", "Au", "Au", "Au", "Au", "Au", "Au", "Au", "Au", "Au", "Au", "Au", "Au", "Au", "Au", "Au", "Au", "Au", "Au", "Au", "Au", "Au", "Au", "Au", "Au", "Au", "Au", "Au", "Au", "Au", "Au", "Au"], "positions_angstrom": [[-8.249, 12.358, 11.567], [-8.242, 16.465, 11.566], [-4.125, 8.247, 11.565], [-4.135, 12.363, 11.574], [0.002, -0.01, 11.572], [0.006, 4.115, 11.566], [-0.005, 8.236, 11.576], [-6.168, 10.303, 11.684], [-6.177, 14.404, 11.672], [-2.042, 6.193, 11.7], [-2.057, 10.293, 11.68], [-10.29, 14.412, 11.672], [-10.289, 18.539, 11.682], [2.057, 6.179, 11.679], [-6.176, 10.296, 9.626], [-6.178, 14.412, 9.622], [-2.056, 6.181, 9.63], [-2.058, 10.297, 9.628], [-10.296, 14.412, 9.622], [2.06, 2.061, 9.626], [2.059, 6.178, 9.627], [-4.115, 14.419, 9.595], [-8.237, 14.409, 9.587], [-4.113, 6.181, 9.602], [-4.117, 10.295, 9.59], [-8.236, 18.537, 9.592], [0.0, 2.058, 9.594], [-0.0, 6.182, 9.592], [-6.172, 12.353, 9.588], [-6.182, 16.471, 9.591], [-2.055, 8.237, 9.593], [-6.177, 8.238, 9.595], [-10.29, 16.475, 9.596], [2.059, 4.119, 9.59], [-2.055, 4.124, 9.602], [-8.237, 12.355, 7.528], [-8.237, 16.473, 7.528], [-4.118, 8.237, 7.528], [-4.118, 12.355, 7.528], [0.0, 0.0, 7.528], [0.0, 4.118, 7.528], [0.0, 8.237, 7.528], [-6.178, 10.296, 7.528], [-6.178, 14.414, 7.528], [-2.059, 6.178, 7.528], [-2.059, 10.296, 7.528], [-10.296, 14.414, 7.528], [2.059, 2.059, 7.528], [2.059, 6.178, 7.528], [-6.177, 10.295, 5.517], [-6.177, 14.414, 5.517], [-2.059, 6.177, 5.517], [-2.059, 10.295, 5.517], [-10.296, 14.414, 5.517], [-10.296, 18.532, 5.517], [2.059, 6.177, 5.517], [-4.118, 14.414, 5.5], [-8.236, 14.414, 5.5], [-4.118, 6.177, 5.5], [-4.118, 10.296, 5.5], [-8.236, 18.532, 5.5], [0.0, 2.059, 5.5], [0.0, 6.177, 5.5], [-6.177, 12.354, 5.5], [-6.177, 16.473, 5.5], [-2.059, 8.236, 5.5], [-6.177, 8.236, 5.5], [-10.295, 16.473, 5.5], [2.06, 4.118, 5.5], [-2.059, 4.118, 5.5], [0.27, 8.642, 14.892], [-1.799, 6.573, 14.597], [-4.597, 7.354, 14.852], [-2.542, 9.438, 14.713], [-5.383, 10.224, 14.692], [-4.061, 15.087, 14.83], [-3.286, 12.256, 14.877], [-6.149, 13.067, 14.768], [-8.966, 13.879, 14.792], [-6.86, 15.892, 14.813], [-9.767, 16.676, 14.816], [-12.59, 17.447, 14.864], [-7.674, 18.705, 14.784], [-10.508, 19.474, 14.718], [-1.018, 3.773, 14.847], [1.063, 5.83, 14.724], [1.483, 7.455, 17.232], [-0.59, 5.45, 17.156], [-3.388, 6.183, 17.214], [-1.39, 8.232, 17.175], [-4.188, 9.042, 17.164], [-6.993, 9.791, 17.22], [-2.11, 11.052, 17.232], [-4.968, 11.848, 17.188], [-7.784, 12.638, 17.195], [-5.711, 14.676, 17.22], [-8.546, 15.47, 17.208], [-11.385, 16.225, 17.221], [-6.489, 17.519, 17.209], [-9.324, 18.304, 17.195], [-12.146, 19.07, 17.222], [-10.126, 21.113, 17.19], [-1.44, 2.159, 19.588], [0.619, 4.218, 19.588], [-2.212, 4.99, 19.588], [-0.153, 7.05, 19.588], [-2.984, 7.822, 19.588], [-5.816, 8.594, 19.588], [-0.925, 9.881, 19.588], [-3.756, 10.653, 19.588], [-6.588, 11.425, 19.588], [-4.529, 13.484, 19.588], [-7.36, 14.256, 19.588], [-10.191, 15.029, 19.588], [-5.301, 16.316, 19.588], [-8.132, 17.088, 19.588], [-10.963, 17.86, 19.588], [-8.904, 19.919, 19.588], [0.276, 8.68, 21.956], [-1.783, 6.62, 21.956], [-4.614, 7.393, 21.956], [-2.555, 9.452, 21.956], [-5.386, 10.224, 21.956], [-4.1, 15.114, 21.956], [-3.327, 12.283, 21.956], [-6.159, 13.055, 21.956], [-8.99, 13.828, 21.956], [-6.931, 15.887, 21.956], [-9.762, 16.659, 21.956], [-12.594, 17.431, 21.956], [-7.703, 18.718, 21.956], [-10.534, 19.49, 21.956], [-1.011, 3.789, 21.956], [1.048, 5.848, 21.956]]}, "structure_relaxed_by_DFT": {"cell_angstrom": [[4.118, 4.118, 0.0], [-12.355, 16.473, 0.0], [0.0, 0.0, 27.456]], "elements": ["Ba", "Ba", "Ba", "Ba", "Ba", "Ba", "Ba", "O", "O", "O", "O", "O", "O", "O", "Sn", "Sn", "Sn", "Sn", "Sn", "Sn", "Sn", "O", "O", "O", "O", "O", "O", "O", "O", "O", "O", "O", "O", "O", "O", "Ba", "Ba", "Ba", "Ba", "Ba", "Ba", "Ba", "O", "O", "O", "O", "O", "O", "O", "Sn", "Sn", "Sn", "Sn", "Sn", "Sn", "Sn", "O", "O", "O", "O", "O", "O", "O", "O", "O", "O", "O", "O", "O", "O", "Au", "Au", "Au", "Au", "Au", "Au", "Au", "Au", "Au", "Au", "Au", "Au", "Au", "Au", "Au", "Au", "Au", "Au", "Au", "Au", "Au", "Au", "Au", "Au", "Au", "Au", "Au", "Au", "Au", "Au", "Au", "Au", "Au", "Au", "Au", "Au", "Au", "Au", "Au", "Au", "Au", "Au", "Au", "Au", "Au", "Au", "Au", "Au", "Au", "Au", "Au", "Au", "Au", "Au", "Au", "Au", "Au", "Au", "Au", "Au", "Au", "Au", "Au", "Au"], "positions_angstrom": [[-8.242, 12.362, 11.543], [-8.234, 16.472, 11.544], [-4.125, 8.244, 11.535], [-4.124, 12.36, 11.545], [0.003, -0.006, 11.545], [0.011, 4.109, 11.537], [0.003, 8.237, 11.542], [-6.143, 10.294, 11.678], [-6.183, 14.405, 11.656], [-2.039, 6.206, 11.703], [-2.075, 10.271, 11.664], [-10.296, 14.409, 11.655], [-10.3, 18.56, 11.667], [2.035, 6.166, 11.662], [-6.173, 10.295, 9.619], [-6.178, 14.413, 9.616], [-2.056, 6.182, 9.623], [-2.061, 10.292, 9.62], [-10.296, 14.414, 9.616], [2.058, 2.063, 9.617], [2.055, 6.177, 9.619], [-4.11, 14.412, 9.6], [-8.237, 14.413, 9.58], [-4.112, 6.177, 9.606], [-4.117, 10.293, 9.574], [-8.239, 18.534, 9.588], [-0.005, 2.062, 9.591], [-0.006, 6.181, 9.584], [-6.174, 12.351, 9.587], [-6.176, 16.47, 9.583], [-2.057, 8.232, 9.581], [-6.176, 8.234, 9.595], [-10.298, 16.479, 9.596], [2.056, 4.12, 9.574], [-2.061, 4.127, 9.607], [-8.237, 12.355, 7.528], [-8.237, 16.473, 7.528], [-4.118, 8.237, 7.528], [-4.118, 12.355, 7.528], [0.0, 0.0, 7.528], [0.0, 4.118, 7.528], [0.0, 8.237, 7.528], [-6.178, 10.296, 7.528], [-6.178, 14.414, 7.528], [-2.059, 6.178, 7.528], [-2.059, 10.296, 7.528], [-10.296, 14.414, 7.528], [2.059, 2.059, 7.528], [2.059, 6.178, 7.528], [-6.177, 10.295, 5.517], [-6.177, 14.414, 5.517], [-2.059, 6.177, 5.517], [-2.059, 10.295, 5.517], [-10.296, 14.414, 5.517], [-10.296, 18.532, 5.517], [2.059, 6.177, 5.517], [-4.118, 14.414, 5.5], [-8.236, 14.414, 5.5], [-4.118, 6.177, 5.5], [-4.118, 10.296, 5.5], [-8.236, 18.532, 5.5], [0.0, 2.059, 5.5], [0.0, 6.177, 5.5], [-6.177, 12.354, 5.5], [-6.177, 16.473, 5.5], [-2.059, 8.236, 5.5], [-6.177, 8.236, 5.5], [-10.295, 16.473, 5.5], [2.06, 4.118, 5.5], [-2.059, 4.118, 5.5], [0.263, 8.638, 14.735], [-1.805, 6.556, 14.344], [-4.597, 7.372, 14.692], [-2.54, 9.457, 14.511], [-5.423, 10.221, 14.46], [-4.093, 15.084, 14.675], [-3.315, 12.249, 14.721], [-6.17, 13.055, 14.592], [-9.001, 13.838, 14.626], [-6.903, 15.86, 14.658], [-9.772, 16.642, 14.664], [-12.595, 17.422, 14.709], [-7.688, 18.687, 14.619], [-10.51, 19.442, 14.519], [-1.007, 3.768, 14.688], [1.076, 5.832, 14.528], [1.483, 7.451, 17.004], [-0.598, 5.468, 16.921], [-3.383, 6.183, 16.982], [-1.41, 8.228, 16.939], [-4.191, 9.059, 16.931], [-6.988, 9.781, 16.99], [-2.106, 11.044, 17.003], [-4.981, 11.834, 16.964], [-7.791, 12.628, 16.978], [-5.718, 14.659, 17.001], [-8.557, 15.453, 16.994], [-11.396, 16.214, 17.004], [-6.501, 17.506, 16.991], [-9.339, 18.3, 16.974], [-12.148, 19.066, 16.995], [-10.145, 21.109, 16.961], [-1.436, 2.162, 19.298], [0.624, 4.221, 19.298], [-2.208, 4.994, 19.298], [-0.149, 7.053, 19.298], [-2.98, 7.825, 19.298], [-5.811, 8.597, 19.298], [-0.921, 9.884, 19.298], [-3.752, 10.656, 19.298], [-6.584, 11.428, 19.298], [-4.524, 13.488, 19.298], [-7.356, 14.26, 19.298], [-10.187, 15.032, 19.298], [-5.297, 16.319, 19.298], [-8.128, 17.091, 19.298], [-10.959, 17.863, 19.298], [-8.9, 19.922, 19.298], [0.28, 8.683, 21.665], [-1.779, 6.624, 21.665], [-4.61, 7.396, 21.665], [-2.551, 9.455, 21.665], [-5.382, 10.227, 21.665], [-4.095, 15.118, 21.665], [-3.323, 12.286, 21.665], [-6.154, 13.058, 21.665], [-8.986, 13.831, 21.665], [-6.927, 15.89, 21.665], [-9.758, 16.662, 21.665], [-12.589, 17.434, 21.665], [-7.699, 18.721, 21.665], [-10.53, 19.493, 21.665], [-1.007, 3.792, 21.665], [1.052, 5.852, 21.665]]}, "run_times": ["search of a film's placings with PET-MAD (134 atoms): 106 s on 16 vCPUs (AMD EPYC).", "r²SCAN+rVV10 relaxation of a slab, 5 runs (64 to 134 atoms): 94 to 993 s each on 16 vCPUs (AMD EPYC, Intel Xeon).", "r²SCAN+rVV10 levels of a slab (134 atoms): 167 s on 16 vCPUs (AMD EPYC)."]}